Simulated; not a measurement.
{"material": "amorphous Ge₃₁Te₆₉", "family": "infrared chalcogenide glasses", "design": {"base": "Te", "second": "Ge", "second_percent": 31, "third": null, "third_percent": 0, "fourth": null, "fourth_percent": 0}, "nominal_atomic_percent": {"Ge": 31.0, "Te": 69.0}, "method": "One cell of this glass, which learned potentials quenched from the melt and DFT then relaxed. One cell's values scatter about the glass's. The melts were cooled under a load, which was chosen to bring six trial glasses near their measured densities. So fast a quench leaves more disorder than a real glass has, and the composition may really crystallise or unmix. VASP then calculated the cells in r²SCAN+rVV10 at one k-point, without spin. A learned potential proposes how the ions follow a strain or a field, and directions in which it slides are pinned. That can leave one cell's modulus a fifth too high. The moduli are Voigt's averages, an upper bound. Neighbours are counted within 0.4 Å of the sum of their covalent radii but not across four-membered rings, and their means are over the atoms. The mean bond length averages each kind of bond's median. The formation energy is from the elements' crystals and molecules, with no correction. The electrons' responses are plain r²SCAN's. The spectrum is of independent electrons on a finer mesh, with the empty bands raised by HSE06's shift. Tauc's line is fitted where α is 100,000 to 400,000 per cm. The index is at 1550 nm, from that spectrum alone. The index leaves out the defects' absorption, below the Tauc gap or under 0.25 eV in r²SCAN. A nearly gapless cell's index can be a fifth from the others'.", "check_against_measurements": {"summary": "Against measurements on chalcogenide films and glasses, this method's mean error, and its root-mean-square error in a change, were: density 3% low and 4% (32 cases, and 1 with no value); Young's modulus 14% low and 20% (32 cases); index 7% high and 11% (18 cases); dielectric constant κ 4% high and 24% (8 cases, and 2 with no value); Tauc gap 22% low and 29% (27 cases). Over amorphous materials of all sorts, they were 1% high and 2% for 50 bond lengths, and 1% high and 13% for 53 coordination numbers. Between like materials the Tauc gap did no better than predicting no change. There were too few cases to judge dielectric constant κ. No formation energy or thermal conductivity was compared.", "properties": {"density": {"bar": "met", "least_change_taken_as_resolved": "10%"}, "Young's modulus": {"bar": "missed, with an error in a change of 20%, against a bar of 13% and 44% for predicting no change", "least_change_taken_as_resolved": "22%"}, "refractive index": {"bar": "missed, with an error in a change of 11%, against a bar of 3.5% and 22% for predicting no change", "least_change_taken_as_resolved": "13%"}, "mean bond length": {"bar": "missed, with an error in a change of 2.7% among films, against a bar of 2% and 22% for predicting no change", "least_change_taken_as_resolved": "4%"}, "mean coordination number": {"bar": "missed, with an error in a change of 13% (15% among films), against a bar of 10% and 69% for predicting no change", "least_change_taken_as_resolved": "17%"}}, "failed": {"Tauc gap, between like materials": "an error in a change of 29%, against a bar of 9% and 24% for predicting no change"}}, "atoms_in_the_cell": {"Ge": 31, "Te": 69}, "density_g_per_cm3": 5.518, "youngs_modulus_gpa": 23.032, "mean_coordination": 2.68, "mean_bond_length_angstrom": 2.711, "formation_energy_ev_per_atom": 0.066, "refractive_index": 4.991, "tauc_gap_ev": 0.491, "bulk_modulus_gpa": 19.361, "shear_modulus_gpa": 8.847, "hse06_gap_between_levels_at_gamma_ev": 0.716, "failures": ["It gave no response to a field. The electrons didn't reach self-consistency."], "structure_from_the_learned_potential": {"cubic_cell_side_angstrom": 14.83, "positions_angstrom": {"Ge": [[1.7, 4.908, 8.728], [14.083, 7.502, 2.373], [8.836, 7.87, 2.519], [5.768, 13.565, 8.489], [3.776, 10.637, 0.223], [1.594, 3.901, 3.11], [7.804, 3.343, 5.481], [5.269, 3.609, 1.002], [6.37, 9.614, 4.016], [0.522, 1.706, 5.631], [14.153, 1.634, 9.666], [13.878, 11.261, 5.687], [12.39, 13.904, 12.344], [8.751, 2.814, 0.566], [0.827, 7.044, 9.788], [5.329, 12.997, 11.94], [6.474, 9.448, 7.709], [10.985, 2.371, 9.901], [12.177, 13.879, 8.442], [3.129, 5.112, 12.958], [10.441, 13.369, 0.514], [13.44, 5.521, 1.026], [2.15, 14.18, 0.145], [0.495, 13.073, 6.839], [13.008, 10.31, 8.576], [11.449, 1.182, 13.384], [11.523, 1.838, 6.303], [1.214, 7.719, 13.989], [5.001, 8.565, 11.731], [5.68, 4.579, 7.909], [2.581, 12.079, 3.572]], "Te": [[14.497, 5.687, 13.507], [10.552, 9.47, 0.971], [6.098, 12.215, 4.339], [0.179, 1.115, 13.997], [9.326, 12.01, 2.409], [0.087, 9.437, 0.8], [13.032, 6.737, 9.855], [1.328, 0.808, 8.009], [3.588, 12.709, 9.928], [4.333, 8.708, 5.387], [3.02, 12.503, 6.104], [13.85, 8.622, 6.653], [2.999, 3.058, 14.736], [14.068, 3.191, 1.94], [4.366, 3.636, 5.903], [12.474, 3.663, 7.942], [2.303, 1.227, 3.806], [9.051, 4.326, 9.964], [1.844, 11.927, 13.565], [7.465, 7.611, 10.895], [4.115, 5.809, 9.604], [7.268, 11.977, 6.967], [8.34, 13.697, 13.778], [10.806, 5.557, 0.941], [0.467, 13.454, 2.802], [9.774, 5.385, 7.339], [6.993, 2.533, 8.872], [0.181, 4.281, 5.485], [10.418, 6.221, 13.095], [7.416, 13.658, 10.486], [4.389, 0.327, 13.262], [5.913, 10.791, 13.253], [11.029, 5.605, 4.374], [8.843, 1.457, 12.894], [12.078, 9.182, 10.71], [7.665, 5.073, 3.316], [0.137, 11.9, 9.239], [4.384, 9.811, 9.396], [2.596, 9.377, 3.235], [4.455, 12.857, 1.839], [1.471, 8.84, 11.635], [12.257, 3.388, 12.389], [13.194, 0.269, 5.065], [8.718, 9.108, 4.975], [12.449, 12.138, 14.241], [10.963, 12.727, 10.56], [9.081, 8.707, 13.525], [6.688, 0.91, 4.437], [12.072, 8.413, 3.738], [13.333, 11.388, 3.144], [7.078, 4.956, 14.476], [9.189, 14.384, 4.053], [9.896, 0.453, 7.766], [5.086, 0.92, 7.141], [11.309, 0.895, 1.167], [6.543, 1.351, 1.358], [6.459, 8.833, 1.599], [1.591, 8.674, 7.795], [3.323, 0.801, 10.692], [7.173, 6.475, 6.916], [11.474, 11.663, 6.895], [5.65, 4.667, 12.036], [0.93, 3.467, 10.847], [0.038, 14.471, 11.629], [8.566, 9.586, 9.35], [10.249, 2.821, 4.238], [4.874, 5.11, 3.088], [1.113, 6.844, 4.018], [3.562, 7.041, 0.01]]}}, "structure_relaxed_by_dft": {"cubic_cell_side_angstrom": 14.928, "positions_angstrom": {"Ge": [[1.678, 4.732, 7.594], [14.237, 7.536, 2.548], [8.753, 8.184, 2.66], [5.799, 13.803, 8.427], [3.732, 10.954, 0.15], [1.869, 3.775, 3.104], [8.044, 4.008, 5.724], [5.516, 3.812, 1.054], [6.28, 9.768, 4.122], [0.337, 1.63, 5.742], [14.067, 1.424, 9.472], [13.876, 11.373, 5.842], [12.582, 13.949, 12.417], [8.965, 2.973, 0.252], [1.068, 6.698, 10.809], [5.391, 13.307, 11.914], [6.492, 9.409, 8.456], [10.772, 2.484, 9.941], [12.138, 13.923, 8.567], [2.771, 4.702, 13.172], [10.522, 13.598, 0.488], [13.701, 5.563, 1.112], [2.004, 14.416, 0.263], [0.688, 12.725, 7.093], [13.161, 10.119, 8.708], [11.783, 1.242, 13.335], [11.46, 1.648, 6.295], [1.295, 7.89, 14.019], [4.418, 9.055, 11.853], [5.599, 4.82, 8.093], [2.559, 12.173, 3.463]], "Te": [[14.836, 5.685, 13.692], [10.777, 9.016, 1.183], [6.013, 12.366, 4.432], [0.1, 1.247, 14.005], [9.428, 12.334, 2.495], [0.205, 9.455, 0.93], [13.498, 6.429, 9.739], [1.181, 0.272, 7.961], [3.589, 13.037, 9.946], [4.263, 8.682, 5.333], [3.134, 12.435, 6.025], [14.459, 8.948, 6.786], [3.114, 3.01, 0.416], [14.318, 3.232, 2.093], [3.833, 4.12, 6.288], [12.293, 3.607, 7.903], [2.241, 1.159, 3.956], [8.985, 4.594, 9.921], [1.699, 12.192, 13.739], [6.774, 7.834, 10.891], [4.274, 5.571, 10.268], [7.131, 12.014, 7.071], [8.47, 13.86, 13.763], [11.123, 5.237, 0.657], [0.388, 13.593, 2.869], [9.933, 5.476, 7.268], [7.102, 2.675, 8.469], [0.077, 4.487, 5.437], [10.506, 6.256, 13.122], [7.415, 14.15, 10.425], [4.43, 0.278, 13.505], [5.837, 11.061, 13.237], [11.389, 5.504, 4.378], [9.086, 1.484, 12.802], [12.063, 8.627, 10.515], [8.328, 5.53, 3.188], [0.06, 11.837, 9.522], [3.998, 10.292, 9.313], [2.725, 9.488, 3.096], [4.465, 13.065, 1.791], [1.032, 9.203, 11.777], [12.49, 3.364, 11.981], [13.157, 0.051, 5.088], [8.711, 9.318, 5.041], [12.61, 12.342, 14.475], [11.09, 12.706, 10.726], [9.147, 8.667, 13.834], [6.646, 1.0, 4.164], [12.19, 8.456, 3.896], [13.551, 11.361, 3.268], [6.972, 4.957, 14.104], [9.148, 14.493, 4.19], [9.823, 0.207, 7.727], [5.165, 0.932, 6.978], [11.318, 1.121, 1.038], [6.843, 1.511, 1.286], [6.575, 9.118, 1.595], [2.34, 7.18, 8.394], [3.28, 1.327, 11.179], [7.123, 6.6, 6.902], [11.552, 11.614, 7.163], [5.358, 3.58, 12.132], [1.066, 3.426, 9.824], [0.108, 14.704, 11.606], [8.256, 10.14, 10.319], [10.321, 2.797, 4.259], [5.516, 5.337, 3.131], [1.215, 6.909, 4.206], [3.751, 7.014, 14.37]]}}, "run_times": ["melt and quench on a learned NEP in LAMMPS, and an anneal on PET-MAD-S 1.6, 6 runs (100 atoms): 614 to 997 s each on 4 vCPUs (AMD EPYC, Intel Xeon).", "r²SCAN+rVV10 relaxation in VASP, 6 runs (100 atoms): 910 to 2,572 s each on 16 vCPUs (AMD EPYC, Intel Xeon).", "r²SCAN response to a field in VASP, with no result, 3 runs: 78 to 7,714 s each on 16 vCPUs (AMD EPYC, Intel Xeon).", "r²SCAN+rVV10 elastic constants in VASP, 6 runs (100 atoms): 1,001 to 1,315 s each on 16 vCPUs (AMD EPYC, Intel Xeon).", "HSE06 levels in VASP, 4 runs (100 atoms): 158 to 255 s each on 16 vCPUs (AMD EPYC).", "r²SCAN optical spectrum in VASP, 4 runs (100 atoms): 386 to 1,081 s each on 16 vCPUs (AMD EPYC).", "r²SCAN response to a field in VASP (100 atoms): 3,488 s on 16 vCPUs (Intel Xeon).", "r²SCAN+rVV10 force constants in VASP (100 atoms): 832 s on 16 vCPUs (AMD EPYC)."]}